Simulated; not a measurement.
{"formula": "W5NiIr4", "space_group": "P4/mmm", "property": "electric field gradients and quadrupole couplings", "method": {"name": "r²SCAN", "program": "our DFT code", "known_error": "These runs use's own PAW data, which differ from the ground state's."}, "notes": ["The gradients are for atoms at rest. Vzz is the tensor's principal value of largest size. A coupling is the size of eQVzz/h, for the isotope's tabulated quadrupole moment Q (Stone, IAEA, INDC(NDS)-0833, 2021). A site's number counts its element's sites in the structure's order.", "Spin–orbit coupling is left out, which can move the gradients at and beside W and Ir. In our tests it moved some heavy elements' by next to nothing, and Bi's in Bi₂Se₃ by over half.", "We haven't compared a gradient at W1, W2 and W3 with measurement, so the known error doesn't cover it."], "caution": "Some of these results are doubtful; see the notes after them.", "values": {"sites": {"W1": {"Vzz_1e21_V_per_m2": 5.27, "asymmetry": 0.0}, "W2": {"Vzz_1e21_V_per_m2": 5.73, "asymmetry": 0.0}, "W3": {"Vzz_1e21_V_per_m2": 11.1, "asymmetry": 0.0}, "Ni": {"Vzz_1e21_V_per_m2": -2.2, "asymmetry": 0.0, "isotope": "61Ni", "quadrupole_coupling_size_MHz": 8.6, "highest_NQR_line_MHz": 4.3}, "Ir1": {"Vzz_1e21_V_per_m2": -4.45, "asymmetry": 0.0, "Vzz_axis": "along c", "isotope": "191Ir", "quadrupole_coupling_size_MHz": 87.9, "highest_NQR_line_MHz": 43.9}, "Ir2": {"Vzz_1e21_V_per_m2": -4.4, "asymmetry": 0.0, "Vzz_axis": "along c", "isotope": "191Ir", "quadrupole_coupling_size_MHz": 86.8, "highest_NQR_line_MHz": 43.4}}}, "structure": {"cell": {"a": 2.746, "c": 19.291}, "sites": [["W", "1a", 0, 0, 0], ["W", "2g", 0, 0, 0.2033], ["W", "2g", 0, 0, 0.4065], ["Ni", "1d", 0.5, 0.5, 0.5], ["Ir", "2h", 0.5, 0.5, 0.1017], ["Ir", "2h", 0.5, 0.5, 0.3049]], "relaxed_in": "r²SCAN", "starting_structure": "a calculated one from the Alexandria database"}, "ground_state": {"method": "r²SCAN", "program": "our DFT code", "energy_above_hull_meV_per_atom": 59, "magnetic_order": "none"}, "notes_on_the_results": {"notes": ["By Löwdin's projections in our DFT code, Ir1's d orbitals hold 7.87 electrons, and dxy + dx²−y² − (dxz + dyz)/2 − dz² is +0.03, with z along the axis of Vzz; Ir2's d orbitals hold 7.87 electrons, and dxy + dx²−y² − (dxz + dyz)/2 − dz² is +0.03, with z along the axis of Vzz. These counts move charge from anions to cations, so they compare only between sites with like neighbours, and to about 0.03 electron. A positive imbalance makes Vzz more positive, but uneven p orbitals, which aren't counted, often outweigh it.", "The gradient at Ir1 and Ir2 is less sure than the known error says.", "The gradient at Ni is less sure than the known error says. In our repeats of gradients over 0.3 × 10²¹ V/m² that passed our other checks, our DFT code's and VASP's sizes differed by over a quarter at 17 of 48 sites of Ni, against 4% of the sites of most other elements.", "At W1, W2, W3 and Ni, a coarser mesh of k-points may change the gradient by up to a quarter, or by 0.04 × 10²¹ V/m² where it is small."]}, "run_times": {"this_property": ["Our DFT code, r²SCAN single point with electric field gradients (10 atoms, 2,646 k-points): 2.6 min on 4 vCPUs (Intel Xeon).", "Our DFT code, r²SCAN single point with electric field gradients on a coarser k-mesh as a check (10 atoms, 1,296 k-points): 41 s on 4 vCPUs (Intel Xeon).", "Our DFT code, r²SCAN single point (10 atoms, 784 k-points): 56 s on 4 vCPUs (Intel Xeon).", "Together these used 17 vCPU-minutes."]}}